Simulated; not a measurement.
{"formula": "Cu2ICl", "space_group": "I-42d", "property": "relaxed structure and formation energy", "method": {"name": "r²SCAN", "program": "dft", "known_error": "On oxides and halides in our tests, it missed measured formation enthalpies by 0.07 eV per atom and volumes by 1% on average. Its competing phases and elements may have used any of our builds. Put on one zero, their energies agreed within 0.13 meV per atom in nine of ten, but about one magnetic run in fifty ended in another state."}, "notes": ["A learned potential took the relaxation's first steps, and DFT finished it. No distortion of lower symmetry was looked for, except any that an order of spins or orbitals brings, so the crystal may be unstable against one.", "The values with spin–orbit coupling rest on a further run, with no atom moved. All the others leave it out.", "The hull is built from a list of measured and predicted phases of these elements, in the same method. Most of those were relaxed by a learned potential and then loosely by DFT, which in a few left the potential's cell as it was.", "In our tests the cohesive energies of 22 transition metals missed by 0.4 eV per atom on average, and a compound carries its elements' errors in proportion.", "The formation energy is relative to fcc Cu, solid I₂ and Cl₂ molecules.", "Our list of phases has no other structure of this formula, so none was compared.", "r²SCAN binds monovalent Cu in halides too weakly against divalent Cu and the metal, by 0.3 to 0.5 eV for each Cu atom in our tests against measurement. So it makes the real CuCl, CuBr and CuI unstable, and halides with less Cu too stable.", "r²SCAN puts Cu's and Ag's filled d levels too high, so such a compound's gap is typically 1 to 2 eV too narrow, and can close."], "structure": {"cell": {"a": 5.645, "c": 11.58}, "sites": [["Cu", "8d", 0.2868, 0.25, 0.125], ["I", "4a", 0, 0, 0], ["Cl", "4b", 0, 0, 0.5]], "relaxed_in": "r²SCAN", "before_relaxation": {"source": "a calculated one from the Alexandria database", "space_group": "I-42d", "cell": {"a": 5.721, "c": 11.602}, "sites": [["Cu", "8d", 0.282, 0.25, 0.125], ["I", "4a", 0, 0, 0], ["Cl", "4b", 0, 0, 0.5]]}}, "values": {"formation_energy_eV_per_atom": -0.355, "energy_above_hull_meV_per_atom": 55, "cohesive_energy_eV_per_atom": 2.94, "band_gap_eV": 1.35, "gap_is_direct": true, "least_direct_gap_eV": 1.35, "density_g_per_cm3": 5.21, "volume_Å3_per_atom": 23.07, "magnetic_order": "none", "formation_energy_with_spin_orbit_eV_per_atom": -0.347, "band_gap_with_spin_orbit_eV": 1.3, "least_direct_gap_with_spin_orbit_eV": 1.3, "dimensions_of_bonding": 3, "is_polar": false, "nearest_neighbours_Å": {"Cu–Cl": 2.35, "Cu–I": 2.59}, "neighbours": {"Cu": "2 Cl at 2.35 Å (118° apart) and 2 I at 2.59 Å [CuCl₂I₂ tetrahedron, angles 103 to 118°]", "I": "4 Cu at 2.59 Å", "Cl": "4 Cu at 2.35 Å"}, "shortest_distances_of_other_pairs_Å": {"Cu–Cu": 3.71}, "lowest_mixture_of_other_formulas": [{"formula": "Cu4I5", "space_group": "I-4", "share_of_atoms": 0.45, "formation_energy_eV_per_atom": -0.238, "structure_is_from": "OQMD"}, {"formula": "Cu3Cl4", "space_group": "I-42m", "share_of_atoms": 0.438, "formation_energy_eV_per_atom": -0.693, "structure_is_from": "OQMD"}, {"formula": "Cu", "share_of_atoms": 0.113}], "energy_above_that_mixture_meV_per_atom": 55}, "notes_on_the_results": {"notes": ["Through its 2 I and 2 Cl, Cu shares corners with 12 Cu (Cu–Cl/I–Cu 104 to 112°).", "No moments survive from a start with parallel spins.", "The band gap is direct, at Γ."]}, "run_times": {"relaxation_and_ground_state": ["The learned potential PET-MAD, first guess at the structure, which DFT may not use (8 atoms): 16 s on 4 vCPUs (AMD EPYC).", "r²SCAN single point, 3 runs (8 atoms): from 12 s (32 k-points) to 16 s (75 k-points, spin-polarised) on 4 vCPUs (Intel Xeon), summing to 42 s.", "r²SCAN relaxation (8 atoms, 75 k-points, 4 steps): 14 s on 4 vCPUs (Intel Xeon).", "r²SCAN single point with band energies, 2 runs (8 atoms, 75 k-points): 10 s (bands at 3 k-points) and 19 s (bands at 38 k-points) on 4 vCPUs (Intel Xeon).", "r²SCAN+SOC single point with band energies (8 atoms, 32 k-points, bands at 9 k-points): 26 s on 4 vCPUs (Intel Xeon).", "Together these used 8.5 vCPU-minutes."]}}